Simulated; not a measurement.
{"formula": "BaAcPd2P2", "space_group": "P-3m1", "property": "orbital make-up of the electronic states", "method": {"name": "r²SCAN, with Löwdin's projections of the states", "program": "our DFT code", "known_error": "In our tests on 61 crystals, our DFT code and VASP agreed within 0.05 eV on a centre and 1 point on a share nine times in ten, but another choice of orbitals often changes a share by 10 to 60% of itself, and typically moves a centre by 0.1 eV, or by 0.3 for an early metal's d and 0.7 for a metal's p."}, "notes": ["Our DFT code projects the states on free atoms' orbitals, made orthogonal by Löwdin's method, and our own script averages over energy, so counts and shares are approximate.", "A shell's centre is the mean energy of the middle 80% of its filled states, over all its element's atoms, and its marks are the means around their 10% and 90% points. Its count includes its share of the bonds, so a formally empty shell has one too.", "Energies are from the Fermi level, and states are counted down to −12 eV, or −17 for Ba 5p, Ac 6d and P 3p. A shell may have gaps between its marks, so its centre is a mean and needn't be a level. Weight in a distant band can pull a mark far out, and the centre too.", "Densities of states are of both spins, and are converged to about 5%, except beside narrow peaks and in dips. Those at the Fermi level are averaged over about 0.1 eV, so beside a steep edge they take in its tail.", "The rest of the states lies in shells that aren't named, such as most elements' outer s, or in no orbital, as between the atoms. Most metals' empty p shells aren't projected on, so their neighbours' counts and shares take in part of that weight.", "The empty d shell of Ba is projected on for the shares, and not for the counts.", "The d shells of Ba and Ac are wide enough to take in part of the neighbours' states, so their weight in the filled states and at the Fermi level can be too high.", "The f shell of Ac is empty in the free atom, so its count is mixed in from other states, and its weight in the filled states and at the Fermi level depends much on the projection.", "These states are calculated without spin–orbit coupling, which would split Ba 5p."], "structure": {"cell": {"a": 4.293, "c": 8.897}, "sites": [["Ba", "1a", 0, 0, 0], ["Ac", "1b", 0, 0, 0.5], ["Pd", "2d", "1/3", "2/3", 0.2595], ["P", "2d", "1/3", "2/3", 0.7355]], "relaxed_in": "r²SCAN", "starting_structure": "a calculated one from the Alexandria database"}, "values": {"filled_shells": {"Ba 5p": {"electrons_per_atom": 6.0, "centre_eV": -13.4, "lower_mark_eV": -13.7, "upper_mark_eV": -12.6}, "Ac 6d": {"electrons_per_atom": 2.0, "centre_eV": null, "lower_mark_eV": null, "upper_mark_eV": -0.7}, "Ac 5f": {"electrons_per_atom": 0.5, "centre_eV": -2.9, "lower_mark_eV": -8.9, "upper_mark_eV": -0.6}, "Pd 4d": {"electrons_per_atom": 9.3, "centre_eV": -3.07, "lower_mark_eV": -4.5, "upper_mark_eV": -1.4}, "P 3p": {"electrons_per_atom": 4.0, "centre_eV": -2.73, "lower_mark_eV": -4.8, "upper_mark_eV": -0.6}}, "states_at_the_fermi_level_per_eV_per_atom": 0.24, "mean_states_per_eV_per_atom_in_ranges_from_the_fermi_level": {"−1.5 to 0 eV": 0.7, "−0.3 to 0 eV": 0.26, "0 to 0.3 eV": 0.22, "0 to 1.5 eV": 0.35}, "shares_at_the_fermi_level_percent": {"P 3p": 39, "Pd 4d": 29, "Ac 6d": 12, "Ba 5d": 8, "Ac 5f": 4, "the rest": 8}, "states_at_the_fermi_level_per_eV_per_atom_of_its_element": {"Ba 5d": 0.11, "Ac 6d": 0.17, "Ac 5f": 0.05, "Pd 4d": 0.21, "P 3p": 0.28}}, "ground_state": {"method": "r²SCAN", "program": "our DFT code", "energy_above_hull_meV_per_atom": 0, "magnetic_order": "none"}, "notes_on_the_results": {"notes": ["Part of Ac 6d lies far down, among the s bands, which pull its lower mark down to −10.0 eV, and can pull its centre too, which comes out at −3.33 eV, so neither is given as a value.", "Within 1.5 eV of the Fermi level the density of states, per eV and atom and averaged over about 0.1 eV, is highest (1.26) at −0.70 eV. It stays above half of that from −1.83 to −0.53 eV, which reaches beyond those 1.5 eV. Within 1.5 eV of the Fermi level it is lowest (0.19) at +0.70 eV."]}, "run_times": {"this_property": ["Our DFT code, r²SCAN single point with density of states, 2 runs (6 atoms, 400 k-points, 2,592-point k-mesh for the density of states): 20 to 25 s each on 16 vCPUs (Intel Xeon).", "Of these, the runs added for the analysis of the shells (methods run: r²SCAN) used 6.7 vCPU-minutes.", "Of these, the runs added for the analysis of the Fermi level (methods run: r²SCAN) used 5.3 vCPU-minutes.", "A calculation may also rest on runs that weren't added for it."]}}